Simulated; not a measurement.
{"formula": "LaScSi", "space_group": "I4/mmm", "property": "optical response and colour of a metal", "method": {"name": "r²SCAN", "program": "dft", "known_error": "In our tests on 21 metals, its reflectance near 633 nm missed the measured one by 4 percentage points in the median, but by 19 to 28 in copper, TiN and AuAl₂, and in an earlier test by 38 in VN."}, "notes": ["The spectrum is that of independent particles, without local fields or spin–orbit coupling. The free electrons' damping isn't calculated, but taken as 0.1 eV. The transitions between bands are smeared by 0.1 eV, and their lifetimes, which would smooth peaks and dips, are left out.", "A reflectance is a flat surface's at normal incidence, and the colour is that of its mirror reflection in daylight. They and ε are means over polarisations. The film is free-standing and has that mean ε, and the sunlight is AM1.5G. The sphere is far smaller than the wavelength, and a value for a range is a mean over photon energy.", "These are the figures of the magnetic order that is given, and can change much with that order. The plasma energy and colour can be far off if the moments are false. r²SCAN misplaces the f levels of La, so the transitions from or to them are unreliable.", "The lowest plasmon is taken as the first energy at which ε₁ rises through zero with an ε₂ under 2, or under 5 if that zero is sharp. The strongest peak of energy loss can lie far higher. Over 8 eV ε₁ often grazes zero, so the plasmon can be many eV wide, and another zero could have counted. Its energy hasn't been tested against measurement.", "The remaining notes are on the crystal's structure and ground state.", "r²SCAN can give a metal moments that are too large, or that the real one lacks, and can choose the wrong order."], "structure": {"cell": {"a": 4.352, "c": 16.283}, "sites": [["La", "4e", 0, 0, 0.177], ["Sc", "4c", 0, 0.5, 0], ["Si", "4e", 0, 0, 0.3827]], "relaxed_in": "r²SCAN", "starting_structure": "a calculated one from the Materials Project"}, "values": {"unscreened_plasma_energy_of_free_electrons_eV": 2.12, "least_unscreened_plasma_energy_over_polarisations_eV": 1.54, "polarisation_of_plasmon_and_onset": "across c", "lowest_plasmon_eV": 13.38, "interband_onset_eV": null, "reflectance_percent": {"450 nm": 44, "550 nm": 49, "633 nm": 48, "650 nm": 49}, "permittivity_at_633_nm": {"ε1": 4.1, "ε2": 17}, "interband_ε2": {"0.5 eV": 19, "0.75 eV": 19, "1 eV": 20, "1.25 eV": 19, "1.5 eV": 21, "2 eV": 17, "3 eV": 11, "5 eV": 8.8}, "colour_CIELAB": {"L*": 75, "a*": -2, "b*": 5, "C*": 5}, "sunlight_absorbed_by_an_opaque_piece_percent": 52, "daylight_through_a_10_nm_film_percent": 27, "width_of_hyperbolic_range_eV": 0.0, "absorption_of_a_small_sphere_in_water_um2_per_um3": {"400 to 700 nm": 17, "700 to 1350 nm": 4.6}, "mean_interband_ε2_from_800_to_2500_nm": 20}, "ground_state": {"method": "r²SCAN", "program": "dft", "energy_above_hull_meV_per_atom": 0, "magnetic_order": "ferromagnetic"}, "notes_on_the_results": {"notes": ["The free electrons' plasma energy is 2.12 eV (2.4 across c and 1.5 along c). The plasmon is given for light polarised across c, where the crystal conducts best. That polarisation's ε₁ first rises through zero at 0.41 eV, but with an ε₂ of 20 that is too damped to count as a plasmon. The lowest zero that is sharp, or has little loss, is the plasmon at 13.38 eV.", "Up to 8 eV, the mean ε₂ of the transitions between bands has a local peak of 22 at 1.6 eV. For light polarised across c, the ε₂ of the transitions between bands is already over 1 at 0.3 eV, the lowest energy that is looked at, so no onset is given. A clear window, in which it stays under 1 just above the plasmon, is looked for only where the plasmon lies under 5 eV.", "At 633 nm, depending on the polarisation, it reflects 47% across c and 50% along c, a contrast of 3 points.", "The absorption of a small sphere of it in water has no strong, clear peak between 0.5 and 5 eV, but rises to 50 μm² per μm³ by 5 eV. The sphere's plasmon needs ε₁ near −3.5 and a small ε₂.", "From 2.05 eV to 2.56 eV, ε₁ is negative for one polarisation and positive for another, and that is the widest of several such stretches. But to count as hyperbolic it has to be larger in size than ε₂ in both, and no such range is 0.05 eV wide. Within that stretch it comes nearest at 2.28 eV, where ε is 3.1 + 18i across c and −1.7 + 13i along c."]}, "run_times": {"this_property": ["r²SCAN single point with independent-particle optics (6 atoms, 576 k-points, 77 empty bands, spin-polarised): 8.8 min on 4 vCPUs (AMD EPYC)."]}}